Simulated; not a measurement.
{"formula": "MgHfZrPd", "space_group": "P4mm", "property": "surface energy and work function", "of": {"face": "(1 0 0)", "termination": "half a plane of ZrPd, with MgHf at 1.63 Å beneath it as cut"}, "method": {"name": "r²SCAN on a slab", "program": "dft", "known_error": "In our r²SCAN tests, work functions were 0.2 eV too low on average and up to 0.7 (37 faces of 16 crystals), and five elements' mean surface energies within 21% of measurement; compounds' are untested."}, "notes": ["The surface stress is rough: in our test on one face of a metal, it went from 0.8 to 1.9 N/m with the mesh and the thickness.", "The cut leaves half of one plane on each side, and a face that ends in a whole plane can have very different values.", "The cut breaks 8.2 Hf–Pd (2.81 Å), 8.2 Hf–Zr (3.09 Å), 8.2 Mg–Pd (2.79 Å), 8.2 Mg–Zr (3.22 Å), 4.1 Hf–Hf (3.27 Å), 4.1 Mg–Mg (3.27 Å), 4.1 Pd–Pd (3.27 Å) and 4.1 Zr–Zr (3.27 Å) bonds per nm², for the two new faces together.", "The slab is bare and stoichiometric. A learned potential (PET-OMat) chose its cut and starting positions, from which r²SCAN relaxed it. A reconstruction may have been missed, and no other thickness was tried.", "The values leave out spin–orbit coupling."], "structure": {"cell": {"a": 3.267, "c": 7.467}, "sites": [["Mg", "1a", 0, 0, 0], ["Hf", "1a", 0, 0, 0.4246], ["Zr", "1b", 0.5, 0.5, 0.6997], ["Pd", "1b", 0.5, 0.5, 0.21]], "relaxed_in": "r²SCAN", "starting_structure": "a calculated one from the Alexandria database", "slab": {"atoms": 40, "thickness_A": 16.3, "surface_cell": {"a": 3.27, "b": 14.93, "gamma": 90.0}}}, "values": {"surface_energy_J_per_m2": 1.82, "work_function_eV": 3.56, "tensile_surface_stress_averaged_over_directions_N_per_m": 2.2, "outer_atoms_move_out_from_slab_middle_A": {"Zr": -0.22, "Pd": 0.09}}, "ground_state": {"method": "r²SCAN", "program": "dft", "energy_above_hull_meV_per_atom": 0, "magnetic_order": "none"}, "notes_on_the_results": {"notes": ["Another cut of this face gives 1.82 J/m², as the mean of its two sides."]}, "run_times": {"this_property": ["The learned potential PET-OMat, first guess at the structure, which DFT may not use (4 atoms): 9 s on 4 vCPUs (AMD EPYC).", "The learned potential PET-OMat, screening and relaxations of candidate slabs, 3 runs (at most 112 atoms): from 36 s (1 face) to 2.4 min (14 faces) on 16 vCPUs (AMD EPYC), summing to 3.8 min.", "r²SCAN relaxation in a fixed cell (8 atoms, 144 k-points, cell with vacuum, 4 steps): 69 s on 4 vCPUs (Intel Xeon).", "r²SCAN relaxation in a fixed cell, 4 runs (cell with vacuum): from 37 s (20 atoms, 60 k-points, 6 steps) to 75 s (40 atoms, 36 k-points, 5 steps) on 16 vCPUs (AMD EPYC), summing to 3.9 min.", "r²SCAN single point, 6 runs: from 40 s (4 atoms, 2,601 k-points) to 3.9 min (8 atoms, 1,496 k-points) on 4 vCPUs (Intel Xeon), summing to 12 min.", "r²SCAN single point, 4 runs (cell with vacuum): from 52 s (20 atoms, 119 k-points) to 4.1 min (40 atoms, 68 k-points) on 16 vCPUs, summing to 8.1 min.", "Together these used 5.1 vCPU-hours.", "These runs were for 5 cuts of its faces together."]}}